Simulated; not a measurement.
{"formula": "TbErSe2Br2", "space_group": "Pmm2", "property": "effective masses", "method": {"name": "r²SCAN+rVV10 without spin–orbit coupling or phonons, as the bare bands' conductivity masses, averaged over each edge's carriers at 300 K", "program": "Our DFT code and BoltzTraP2 26.3.1", "known_error": "We have no test with 4f electrons in the core, and in our tests against HSE06 with spin–orbit coupling, r²SCAN's mean masses were 8% off for the electrons of 12 semiconductors and 13% off for the holes of nine, which were mostly too light."}, "notes": ["The layers lie in the ab plane.", "A carrier's mass is the harmonic mean over directions.", "The distance to the next band is the least at one k-point, among the states within 0.1 eV of the edge.", "Real 4f levels, which are left out, can lie within the gap, and then take the place of a band edge.", "Values are capped at 50 mₑ. A heavier mass is only rough, and the interpolation's noise can make it far too light.", "The remaining notes are on the crystal's structure and ground state.", "Tb and Er are calculated as trivalent, with their 4f electrons held in the core, so those moments and levels are left out. Their PAW files are pslibrary's, regenerated with an added f projector that was set by agreement with VASP.", "The gap in r²SCAN+rVV10 is usually too narrow, but the 4f levels that are left out, above all Pr's and Tb's, can really lie inside a wide gap, and make the real one narrower still."], "structure": {"cell": {"a": 4.084, "b": 5.602, "c": 7.931}, "sites": [["Tb", "1a", 0, 0, 0], ["Er", "1d", 0.5, 0.5, 0.2892], ["Se", "1b", 0, 0.5, 0.0418], ["Se", "1c", 0.5, 0, 0.2537], ["Br", "1b", 0, 0.5, 0.5271], ["Br", "1c", 0.5, 0, 0.7563]], "relaxed_in": "r²SCAN+rVV10", "starting_structure": "a calculated one from the Open Quantum Materials Database"}, "values": {"electron_mass_mₑ": 1.0, "electron_masses_by_direction_mₑ": {"along a": 0.8, "along c": 1.0, "along b": 1.3}, "electron_mass_within_layers_mₑ": 0.99, "electron_density_of_states_mass_mₑ": 1.6, "effective_density_of_conduction_states_at_300_K_per_cm3": 4.9e+19, "conduction_bottom_at": "Γ", "distance_to_the_next_conduction_band_eV": 0.1, "hole_mass_mₑ": 0.77, "hole_masses_by_direction_mₑ": {"along a": 0.44, "along b": 0.62, "along c": "over 50"}, "hole_mass_within_layers_mₑ": 0.52, "hole_density_of_states_mass_mₑ": 1.8, "effective_density_of_valence_states_at_300_K_per_cm3": 6.1e+19, "valence_top_at": "Γ", "distance_to_the_next_valence_band_eV": 0.0}, "ground_state": {"method": "r²SCAN+rVV10", "program": "our DFT code", "energy_above_hull_meV_per_atom": 6, "magnetic_order_without_4f_moments": "none"}, "notes_on_the_results": {"notes": ["Holes, whose edge lies at Γ: 0.44 mₑ along a, 0.62 along b and 130 along c, with a harmonic mean of 0.77. Within the layers the mass runs from 0.44 mₑ along a to 0.62 along b, with a harmonic mean of 0.52. Their density-of-states mass, with all bands and valleys, is 1.80 mₑ. At the edge's own wavevector, the next band lies 0.06 eV lower. Among the states within 0.1 eV of the edge, that vertical distance falls to zero."]}, "run_times": {"this_property": ["Our DFT code, r²SCAN+rVV10 single point with band energies (6 atoms, 48 k-points, bands at 60 k-points): 18 s on 4 vCPUs (Intel Xeon).", "Our DFT code, r²SCAN+rVV10 single point with band energies, 5 runs (6 atoms, 48 k-points): from 10 s (bands at 261 k-points) to 25 s (bands at 320 k-points) on 16 vCPUs (Intel Xeon), summing to 78 s.", "BoltzTraP2, band interpolation and Boltzmann transport (6 atoms, 5 bands, 784 irreducible k-points): 22 s on 4 vCPUs (AMD EPYC).", "Together these used 23 vCPU-minutes."]}}